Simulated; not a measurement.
{"series": "Core levels of the products of the adsorption of H2O2 on Si₀.₅Ge₀.₅(100)", "what_changes": "how the surface is ended", "about": "These values are gathered from the members' own records, and the series may have further members that aren't given here. A pair of members is compared in the methods that have both. The methods disagree on it if two put it in opposite orders, each by more than any stated margin, and it's otherwise too close to tell if one is within that margin. Signs are counted likewise. A percentage is null where the mean size is within the margin. Agreement between methods doesn't show that they're right.", "quantities": [{"quantity": "O 1s binding energy from the clean face's vacuum level, in eV", "methods_and_checks": ["Plane-wave PAW DFT in VASP 6.6.1, as the difference of total energies with and without a core hole, corrected on a surface for the hole's periodic images. Each functional takes the same structure, which r²SCAN+rVV10 in our DFT code relaxed, mostly from a learned potential's proposal. Each element's binding energies are tied to one measured line, so the functionals' agreement on their size shows little, and it's their changes between members that test them. The runs have a frozen core, and on our test molecules r²SCAN's 2p shifts of Al, Si, P and S were on average 6 to 7% larger than all-electron PySCF's, by up to 0.6 eV, and some metals' were off by as large a share or more. A small shift whose initial- and final-state parts nearly cancel can be off by a larger one. A member with unlike atoms of an element gives the sort that its note names. Unless the quantity names an element, that atom can be of another element from one member to the next, as the one that binds comes first. Outside metals each face has its own zero, its vacuum level, so a change of binding energy between faces includes that of their potentials, and spectra wouldn't show it as it stands. Members can differ in their site and coverage, and their own records have the known errors."], "members": [{"member": "bare Si₀.₅Ge₀.₅(100), with buckled dimers (p(2×2))", "note": "1s of O in OH, bonded to H, and to Si and Ge of the surface", "r²SCAN": 538.12, "HSE06": 538.02, "PBEsol": 538.04}, {"member": "Si₀.₅Ge₀.₅(100)-(2×1), with one Cl on each dimer atom", "note": "1s of O in OH, bonded to H, and to 2 Si of the surface", "r²SCAN": 538.49, "HSE06": 538.46, "PBEsol": 538.37}, {"member": "Si₀.₅Ge₀.₅(100)-(2×1), with one H on each dimer atom", "note": "1s of O in OH, bonded to H, and to Si of the surface", "r²SCAN": 536.68, "HSE06": 536.61, "PBEsol": 536.62}, {"member": "Si₀.₅Ge₀.₅(100), with OH on each dimer's Si and H on its Ge, on alternate sides of the row", "note": "1s of O, bonded to 2 Si of the surface", "r²SCAN": 535.85, "HSE06": 535.78, "PBEsol": 535.88}], "agreement": {"margin": 0.1, "all methods": {"on_each_member's_sign": {"agree": 4, "disagree": 0}, "on_each_pair's_order": {"agree": 6, "disagree": 0}}, "HSE06 against r²SCAN": {"on_each_member's_sign": {"agree": 4, "disagree": 0}, "on_each_pair's_order": {"agree": 6, "disagree": 0}, "mean_difference": -0.0675, "mean_absolute_difference_as_percent_of_the_mean_size": 0.0, "mean_absolute_difference_in_changes_between_members_as_percent_of_their_mean_size": 2.2}, "PBEsol against r²SCAN": {"on_each_member's_sign": {"agree": 4, "disagree": 0}, "on_each_pair's_order": {"agree": 6, "disagree": 0}, "mean_difference": -0.0575, "mean_absolute_difference_as_percent_of_the_mean_size": 0.0, "mean_absolute_difference_in_changes_between_members_as_percent_of_their_mean_size": 5.0}}}, {"quantity": "shift from free H2O2's O bonded to H and O, in eV", "methods_and_checks": ["Plane-wave PAW DFT in VASP 6.6.1, as the difference of total energies with and without a core hole, corrected on a surface for the hole's periodic images. Each functional takes the same structure, which r²SCAN+rVV10 in our DFT code relaxed, mostly from a learned potential's proposal. Each element's binding energies are tied to one measured line, so the functionals' agreement on their size shows little, and it's their changes between members that test them. The runs have a frozen core, and on our test molecules r²SCAN's 2p shifts of Al, Si, P and S were on average 6 to 7% larger than all-electron PySCF's, by up to 0.6 eV, and some metals' were off by as large a share or more. A small shift whose initial- and final-state parts nearly cancel can be off by a larger one. A member with unlike atoms of an element gives the sort that its note names. Unless the quantity names an element, that atom can be of another element from one member to the next, as the one that binds comes first. Outside metals each face has its own zero, its vacuum level, so a change of binding energy between faces includes that of their potentials, and spectra wouldn't show it as it stands. Members can differ in their site and coverage, and their own records have the known errors."], "members": [{"member": "bare Si₀.₅Ge₀.₅(100), with buckled dimers (p(2×2))", "note": "1s of O in OH, bonded to H, and to Si and Ge of the surface; counted from free H2O2's O bonded to H and O", "r²SCAN": -2.75, "HSE06": -2.88, "PBEsol": -2.93}, {"member": "Si₀.₅Ge₀.₅(100)-(2×1), with one Cl on each dimer atom", "note": "1s of O in OH, bonded to H, and to 2 Si of the surface; counted from free H2O2's O bonded to H and O", "r²SCAN": -2.39, "HSE06": -2.43, "PBEsol": -2.6}, {"member": "Si₀.₅Ge₀.₅(100)-(2×1), with one H on each dimer atom", "note": "1s of O in OH, bonded to H, and to Si of the surface; counted from free H2O2's O bonded to H and O", "r²SCAN": -4.2, "HSE06": -4.28, "PBEsol": -4.35}, {"member": "Si₀.₅Ge₀.₅(100), with OH on each dimer's Si and H on its Ge, on alternate sides of the row", "note": "1s of O, bonded to 2 Si of the surface; counted from free H2O2's O bonded to H and O", "r²SCAN": -5.03, "HSE06": -5.12, "PBEsol": -5.09}], "agreement": {"margin": 0.1, "all methods": {"on_each_member's_sign": {"agree": 4, "disagree": 0}, "on_each_pair's_order": {"agree": 6, "disagree": 0}}, "HSE06 against r²SCAN": {"on_each_member's_sign": {"agree": 4, "disagree": 0}, "on_each_pair's_order": {"agree": 6, "disagree": 0}, "mean_difference": -0.085, "mean_absolute_difference_as_percent_of_the_mean_size": 2.4, "mean_absolute_difference_in_changes_between_members_as_percent_of_their_mean_size": 3.0}, "PBEsol against r²SCAN": {"on_each_member's_sign": {"agree": 4, "disagree": 0}, "on_each_pair's_order": {"agree": 6, "disagree": 0}, "mean_difference": -0.15, "mean_absolute_difference_as_percent_of_the_mean_size": 4.2, "mean_absolute_difference_in_changes_between_members_as_percent_of_their_mean_size": 5.1}}}, {"quantity": "shift from the substrate's own line, of a surface atom that the species has changed, in eV", "methods_and_checks": ["Plane-wave PAW DFT in VASP 6.6.1, as the difference of total energies with and without a core hole, corrected on a surface for the hole's periodic images. Each functional takes the same structure, which r²SCAN+rVV10 in our DFT code relaxed, mostly from a learned potential's proposal. Each element's binding energies are tied to one measured line, so the functionals' agreement on their size shows little, and it's their changes between members that test them. The runs have a frozen core, and on our test molecules r²SCAN's 2p shifts of Al, Si, P and S were on average 6 to 7% larger than all-electron PySCF's, by up to 0.6 eV, and some metals' were off by as large a share or more. A small shift whose initial- and final-state parts nearly cancel can be off by a larger one. A member with unlike atoms of an element gives the sort that its note names. Unless the quantity names an element, that atom can be of another element from one member to the next, as the one that binds comes first. Outside metals each face has its own zero, its vacuum level, so a change of binding energy between faces includes that of their potentials, and spectra wouldn't show it as it stands. Members can differ in their site and coverage, and their own records have the known errors."], "members": [{"member": "bare Si₀.₅Ge₀.₅(100), with buckled dimers (p(2×2))", "note": "2p3/2 of surface Si bonded to Si and Ge, and to 2 O of the species", "r²SCAN": 1.81, "HSE06": 1.8, "PBEsol": 1.64}, {"member": "Si₀.₅Ge₀.₅(100)-(2×1), with one Cl on each dimer atom", "note": "2p3/2 of surface Si bonded to Cl, Si and Ge, and to 2 O of the species", "r²SCAN": 1.72, "HSE06": 1.72, "PBEsol": 1.54}, {"member": "Si₀.₅Ge₀.₅(100)-(2×1), with one H on each dimer atom", "note": "2p3/2 of surface Si bonded to Si and Ge, and to 2 O of the species", "r²SCAN": 1.57, "HSE06": 1.56, "PBEsol": 1.39}, {"member": "Si₀.₅Ge₀.₅(100), with OH on each dimer's Si and H on its Ge, on alternate sides of the row", "note": "2p3/2 of surface Si bonded to Si and Ge, and to 2 O of the species", "r²SCAN": 1.71, "HSE06": 1.68, "PBEsol": 1.54}], "agreement": {"margin": 0.1, "all methods": {"on_each_member's_sign": {"agree": 4, "disagree": 0}, "on_each_pair's_order": {"agree": 3, "disagree": 0, "too_close_to_tell": 3}}, "HSE06 against r²SCAN": {"on_each_member's_sign": {"agree": 4, "disagree": 0}, "on_each_pair's_order": {"agree": 3, "disagree": 0, "too_close_to_tell": 3}, "mean_difference": -0.0125, "mean_absolute_difference_as_percent_of_the_mean_size": 0.7, "mean_absolute_difference_in_changes_between_members_as_percent_of_their_mean_size": 12.3}, "PBEsol against r²SCAN": {"on_each_member's_sign": {"agree": 4, "disagree": 0}, "on_each_pair's_order": {"agree": 3, "disagree": 0, "too_close_to_tell": 3}, "mean_difference": -0.175, "mean_absolute_difference_as_percent_of_the_mean_size": 10.3, "mean_absolute_difference_in_changes_between_members_as_percent_of_their_mean_size": 5.5}}}]}